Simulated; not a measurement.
{"formula": "Nd2Ti2O5S2", "space_group": "I4/mmm", "property": "point defect", "of": {"defect": "Nb on Ti's site"}, "method": {"name": "HSE06 supercell at one k-point, with the atoms held where r²SCAN left them after a search in PBEsol, and corrected for its size", "program": "VASP 6.6.1, with our DFT code for the band gap and the permittivities, and pydefect 0.10.1 for the correction"}, "notes": ["Charges from +1 to −1 were calculated, in a supercell of 99 atoms whose images lie 11.5 Å apart. There, at one mean-value k-point, away from Γ, VASP relaxed ten defect structures with PBEsol, and then, with r²SCAN, the best at each charge that the defect held. A relaxation stops, often at its first step in the second functional, once it is predicted to gain under 4 meV more in the first or 8 meV in the second, and that gain is counted. One that runs out of steps may have up to 50 meV left. The size correction (after Kumagai and Oba) uses a static permittivity of 24 to 117 by axis.", "Only the nearest neighbours are listed, so longer bonds may be left out.", "The remaining notes are on the crystal's structure and ground state.", "Nd is calculated as trivalent, with its 4f electrons held in the core, so their moment and levels are left out. Its PAW file is pslibrary's, regenerated with an added f projector that was set by agreement with VASP.", "The gap in r²SCAN is typically 20 to 30% too narrow, by our tests."], "caution": "Some of these results are doubtful; see the notes after them.", "structure": {"cell": {"a": 3.847, "c": 23.306}, "sites": [["Nd", "4e", 0, 0, 0.3349], ["Ti", "4e", 0, 0, 0.0769], ["O", "2a", 0, 0, 0], ["O", "8g", 0, 0.5, 0.0958], ["S", "4e", 0, 0, 0.2032]], "relaxed_in": "r²SCAN", "starting_structure": "a measured one from the Crystallography Open Database"}, "values": {"host_band_gap_eV": 2.03, "stable_charges": [1, 0], "transition_levels": [{"charges": "+1/0", "above_valence_band_eV": null, "below_conduction_band_eV": null}]}, "ground_state": {"method": "r²SCAN", "program": "our DFT code", "energy_above_hull_meV_per_atom": 0, "magnetic_order_without_4f_moments": "none"}, "notes_on_the_results": {"notes": ["VASP then ran HSE06 on two of the defect's structures and on the perfect cell, with the atoms held. Those are the states that were stable in r²SCAN or might become so, with any other spin that lay lowest in PBEsol but that neither of the two could hold, and the hybrid hasn't tested any other charge. The valence-band top is the perfect cell's highest level, moved by r²SCAN's step from its k-point to the true top, and the gap of 2.0 eV is HSE06's by our DFT code. The 4f electrons of Nd are held in the core, so any band edge, level or trapping that they would bring is left out.", "A carrier is widely spread in the hybrid. In so small a cell its exchange with itself and the size correction then make its level too deep, so that isn't settled.", "As the Fermi level rises through the gap, the defect's charge goes from +1 to 0. (+1/0) isn't settled, and came out 1.83 eV above the valence-band top and 0.20 eV below the conduction-band bottom. No negative state was found to be stable in the gap.", "Counting from the valence-band top, the study from r²SCAN's energies, in the same gap, has (+1/0) shallow, under 0.01 eV from the conduction-band bottom by a hydrogen-like model.", "At a charge of +1, it has 5 O at 1.84 to 2.00 Å, where Ti had 5 O at 1.79 to 1.97 Å. At a charge of 0, with one unpaired electron, it has 5 O at 1.85 to 2.00 Å, where Ti had 5 O at 1.79 to 1.97 Å.", "At a charge of 0 a carrier has a wide orbital, which in so small a cell gains up to 0.08 eV too much by exchange with itself, so it may be bound that much less.", "Where Nb has a partly filled d or f shell, its levels are less sure, since its structures and spins come from semilocal functionals, and a hybrid too can misplace such a shell. At a charge of −1 the extra electrons spread widely from each of the search's usual starting structures that settled in PBEsol, whose conduction band lies too low. So four distorted starting structures were relaxed again at a k-point where that band lies 0.41 eV higher. None gave a settled structure with those electrons localised in the gap. A DX centre isn't ruled out."], "on_the_method": {"known_error": "Twenty donors' levels were 0.13 eV from measured ones on average, but the eight deeper than 0.1 eV were 0.3 off and the worst 1.2."}}, "run_times": {"this_property": ["Our DFT code, r²SCAN single point (11 atoms, 49 k-points): 8 s on 4 vCPUs (Intel Xeon).", "Our DFT code, HSE06 single point with band energies (11 atoms, 147 k-points, bands at 2 k-points): 2.1 min on 16 vCPUs (Intel Xeon).", "Our DFT code, r²SCAN single point with band energies (11 atoms, 144 k-points, bands at 4 k-points): 9 s on 4 vCPUs (Intel Xeon).", "Our DFT code, r²SCAN DFPT Γ-point phonons, permittivity and Born charges with their ground state (11 atoms, 128 k-points, 512-point k-mesh for the field's response in a reduced basis, 1,536-point k-mesh for the sum of the electric susceptibility): 11 min on 16 vCPUs (AMD EPYC).", "pydefect, finite-size charge corrections, 13 runs: 2 to 3 s each on 4 vCPUs, summing to 29 s.", "Its runs, timed or not, include those on the perfect crystal, and the semilocal search for the defect's structures."]}}